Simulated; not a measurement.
{"material": "amorphous Si₈₁Ca₁₉ oxynitride with 57% N", "family": "silicate glasses and oxynitrides", "design": {"base": "Si", "second": "Ca", "second_percent": 19, "third": null, "third_percent": 0, "fourth": null, "fourth_percent": 0, "nitrogen": 57}, "nominal_atomic_percent": {"Ca": 7.89, "N": 33.33, "O": 25.15, "Si": 33.63}, "method": "One cell of this glass, which learned potentials quenched from the melt and DFT then relaxed. One cell's values scatter about the glass's. Springs kept the hot anions from pairing. So fast a quench leaves more disorder than a real glass has, and the composition may really crystallise or unmix. VASP then calculated the cells in r²SCAN+rVV10 at one k-point, without spin. A cell counts as relaxed if no force is over 0.15 eV/Å. A learned potential proposes how the ions follow a strain or a field, and directions in which it slides are pinned. That can leave one cell's modulus a fifth too high. The moduli are Voigt's averages, an upper bound. Neighbours are counted within 1.32 times the cation's usual distance to its three nearest anions, and their means are over the cations. The mean bond length averages each kind of bond's median. The formation energy is from the elements' crystals and molecules, whose runs had their own cutoff and k-meshes, with no correction. The electrons' responses are plain r²SCAN's. The spectrum is of independent electrons on a finer mesh, with the empty bands raised by HSE06's shift. Tauc's line is fitted where α is 30,000 to 200,000 per cm, and no gap is given where it ends well below the cells' lowest transitions. The index is at 633 nm, from ε∞ in a finite field, with that spectrum's dispersion.", "check_against_measurements": {"summary": "Against measurements on dense films and bulk glasses of oxides and oxynitrides, this method's mean error, and its root-mean-square error in a change, were: density 1% low and 5% (45 cases); Young's modulus 18% low and 21% (29 cases); index 1% high and 3% (34 cases); dielectric constant κ 3% low and 37% (76 cases); Tauc gap 13% low and 23% (31 cases, and 1 with no value). Over amorphous materials of all sorts, they were 1% high and 2% for 50 bond lengths, and 1% high and 13% for 53 coordination numbers. No formation energy or thermal conductivity was compared.", "properties": {"density": {"bar": "met", "least_change_taken_as_resolved": "12%"}, "Young's modulus": {"bar": "missed, with an error in a change of 21% (23% among films), against a bar of 11% and 64% for predicting no change", "least_change_taken_as_resolved": "26%"}, "refractive index": {"bar": "missed, with an error in a change of 4.1% among films, against a bar of 3.5% and 19% for predicting no change", "least_change_taken_as_resolved": "7%"}, "dielectric constant κ": {"bar": "missed, with an error in a change of 37% (45% among films), against a bar of 15% and 90% for predicting no change", "least_change_taken_as_resolved": "57%"}, "Tauc gap": {"bar": "missed, with an error in a change of 23%, against a bar of 9% and 39% for predicting no change", "least_change_taken_as_resolved": "26%"}, "mean bond length": {"bar": "missed, with an error in a change of 2.7% among films, against a bar of 2% and 22% for predicting no change", "least_change_taken_as_resolved": "4%"}, "mean coordination number": {"bar": "missed, with an error in a change of 13% (15% among films), against a bar of 10% and 69% for predicting no change", "least_change_taken_as_resolved": "17%"}}}, "atoms_in_the_cell": {"Ca": 8, "N": 34, "O": 27, "Si": 35}, "density_g_per_cm3": 2.672, "youngs_modulus_gpa": 97.742, "mean_coordination": 4.395, "mean_bond_length_angstrom": 1.908, "formation_energy_ev_per_atom": -1.922, "static_dielectric_constant": 7.384, "refractive_index": 1.777, "tauc_gap_ev": 5.13, "bulk_modulus_gpa": 72.074, "shear_modulus_gpa": 38.361, "electronic_dielectric_constant": 3.085, "hse06_gap_between_levels_at_gamma_ev": 4.192, "failures": [], "structure_from_the_learned_potential": {"cubic_cell_side_angstrom": 11.134, "positions_angstrom": {"Ca": [[8.021, 4.562, 8.483], [0.382, 6.674, 1.774], [6.82, 0.152, 0.629], [2.33, 6.264, 8.041], [10.468, 1.083, 2.056], [3.687, 8.47, 3.775], [3.052, 3.554, 3.835], [4.311, 0.438, 7.151]], "N": [[6.088, 8.702, 2.855], [8.388, 8.998, 7.43], [3.187, 3.875, 8.924], [5.574, 2.929, 7.494], [8.397, 10.698, 2.596], [8.31, 10.862, 9.702], [0.549, 10.592, 3.574], [1.82, 1.65, 2.553], [10.483, 9.005, 5.569], [8.357, 2.339, 8.511], [5.242, 7.19, 4.982], [6.756, 6.616, 0.906], [6.693, 0.325, 7.354], [7.673, 8.86, 4.719], [3.442, 10.814, 3.982], [1.692, 8.728, 7.443], [4.597, 1.914, 5.107], [4.497, 5.641, 7.311], [7.416, 2.724, 5.9], [9.582, 6.584, 8.397], [2.515, 1.096, 8.748], [10.338, 10.365, 0.693], [6.317, 2.518, 0.28], [1.364, 7.869, 4.473], [5.5, 9.227, 0.214], [9.914, 6.718, 0.147], [5.131, 4.666, 1.991], [4.604, 1.638, 2.297], [0.527, 6.441, 6.461], [9.89, 4.323, 6.708], [10.514, 8.975, 9.375], [3.472, 3.018, 0.621], [8.944, 6.722, 5.753], [7.53, 6.243, 3.462]], "O": [[1.808, 9.772, 10.023], [4.239, 7.233, 1.682], [7.86, 7.748, 9.924], [4.151, 10.338, 9.29], [2.86, 5.821, 5.232], [1.108, 2.993, 7.374], [3.022, 5.485, 0.046], [1.028, 4.236, 5.023], [8.894, 2.071, 0.113], [10.536, 0.746, 9.628], [6.274, 9.26, 8.667], [6.165, 0.041, 3.965], [2.962, 0.367, 0.324], [10.3, 8.507, 2.75], [2.426, 5.496, 2.551], [7.803, 4.103, 1.829], [8.208, 4.55, 10.519], [4.566, 7.576, 9.237], [8.89, 4.221, 4.255], [10.692, 5.981, 3.812], [10.299, 2.299, 5.447], [5.609, 5.03, 9.365], [6.903, 6.688, 7.847], [8.287, 8.582, 1.109], [0.976, 7.175, 9.587], [5.165, 4.449, 5.077], [1.276, 3.287, 10.178]], "Si": [[1.962, 0.235, 3.473], [0.088, 9.062, 4.003], [8.272, 7.193, 0.269], [9.005, 1.383, 9.685], [1.128, 6.004, 4.857], [7.776, 3.357, 0.318], [5.732, 8.014, 1.317], [10.055, 6.016, 6.854], [8.865, 8.525, 5.854], [8.954, 3.296, 5.563], [1.92, 2.62, 8.747], [6.81, 5.373, 2.09], [7.172, 9.987, 3.505], [7.474, 10.285, 8.239], [5.099, 3.018, 1.278], [1.04, 8.83, 8.977], [4.716, 4.14, 8.271], [3.718, 5.678, 1.579], [9.996, 10.377, 10.2], [5.683, 3.021, 5.718], [2.792, 11.065, 9.895], [8.165, 7.616, 8.362], [6.618, 7.601, 4.12], [5.114, 9.093, 9.766], [0.769, 8.187, 6.174], [10.442, 7.263, 9.796], [9.029, 5.847, 4.24], [4.493, 5.872, 5.598], [3.077, 1.561, 1.416], [2.74, 3.973, 10.6], [4.739, 0.811, 3.836], [5.446, 6.438, 8.497], [0.146, 3.43, 6.167], [9.372, 9.566, 1.777], [7.135, 1.909, 7.474]]}}, "structure_relaxed_by_dft": {"cubic_cell_side_angstrom": 11.118, "positions_angstrom": {"Ca": [[8.003, 4.565, 8.491], [0.382, 6.622, 1.77], [6.862, 0.137, 0.618], [2.336, 6.264, 8.015], [10.423, 1.102, 2.082], [3.677, 8.455, 3.74], [3.059, 3.553, 3.824], [4.314, 0.465, 7.182]], "N": [[6.077, 8.71, 2.856], [8.384, 8.987, 7.422], [3.171, 3.862, 8.904], [5.562, 2.912, 7.486], [8.408, 10.694, 2.612], [8.306, 10.848, 9.68], [0.529, 10.573, 3.559], [1.788, 1.653, 2.539], [10.48, 8.99, 5.563], [8.352, 2.343, 8.494], [5.219, 7.192, 4.974], [6.751, 6.619, 0.907], [6.679, 0.324, 7.348], [7.666, 8.861, 4.718], [3.424, 10.799, 3.931], [1.714, 8.688, 7.441], [4.569, 1.893, 5.124], [4.5, 5.623, 7.297], [7.399, 2.708, 5.878], [9.564, 6.57, 8.392], [2.5, 1.093, 8.75], [10.325, 10.382, 0.694], [6.317, 2.503, 0.286], [1.369, 7.852, 4.468], [5.496, 9.23, 0.214], [9.892, 6.717, 0.161], [5.124, 4.666, 1.982], [4.57, 1.677, 2.318], [0.522, 6.42, 6.449], [9.869, 4.306, 6.69], [10.514, 8.96, 9.367], [3.467, 3.013, 0.597], [8.929, 6.717, 5.75], [7.513, 6.247, 3.46]], "O": [[1.831, 9.737, 10.022], [4.242, 7.229, 1.691], [7.85, 7.754, 9.913], [4.153, 10.337, 9.275], [2.852, 5.799, 5.229], [1.099, 2.969, 7.354], [3.018, 5.492, 0.045], [1.024, 4.215, 5.006], [8.888, 2.05, 0.114], [10.535, 0.748, 9.589], [6.266, 9.242, 8.65], [6.159, 0.07, 3.943], [2.965, 0.353, 0.343], [10.295, 8.481, 2.736], [2.421, 5.483, 2.551], [7.793, 4.102, 1.829], [8.232, 4.531, 10.513], [4.551, 7.569, 9.226], [8.877, 4.219, 4.239], [10.686, 5.97, 3.812], [10.276, 2.281, 5.419], [5.596, 5.017, 9.367], [6.892, 6.671, 7.839], [8.276, 8.607, 1.098], [0.981, 7.144, 9.578], [5.144, 4.43, 5.06], [1.249, 3.312, 10.163]], "Si": [[1.939, 0.228, 3.436], [0.093, 9.039, 3.995], [8.261, 7.204, 0.276], [9.001, 1.381, 9.659], [1.125, 5.991, 4.848], [7.776, 3.34, 0.325], [5.728, 8.018, 1.317], [10.035, 6.002, 6.851], [8.861, 8.516, 5.848], [8.934, 3.283, 5.539], [1.894, 2.615, 8.742], [6.796, 5.37, 2.087], [7.17, 9.991, 3.509], [7.468, 10.267, 8.221], [5.091, 3.014, 1.274], [1.054, 8.805, 8.972], [4.707, 4.124, 8.265], [3.717, 5.674, 1.576], [9.997, 10.367, 10.184], [5.668, 3.003, 5.71], [2.79, 11.048, 9.894], [8.149, 7.607, 8.353], [6.605, 7.607, 4.122], [5.107, 9.087, 9.749], [0.777, 8.169, 6.173], [10.429, 7.247, 9.791], [9.01, 5.847, 4.237], [4.486, 5.861, 5.586], [3.059, 1.57, 1.414], [2.727, 3.983, 10.581], [4.719, 0.814, 3.829], [5.433, 6.426, 8.49], [0.137, 3.412, 6.15], [9.378, 9.565, 1.781], [7.134, 1.903, 7.459]]}}, "run_times": ["melt and quench on the learned potential PET-MAD-S 1.6 (with VASP's single points, to correct its pressure), 6 runs (99 to 104 atoms): 3,250 to 8,914 s each on 4 vCPUs (AMD EPYC, Intel Xeon).", "r²SCAN+rVV10 relaxation in VASP, 6 runs (99 to 104 atoms): 212 to 688 s each on 16 vCPUs (AMD EPYC, Intel Xeon).", "r²SCAN response to a field in VASP, 4 runs (101 to 104 atoms): 984 to 1,497 s each on 16 vCPUs (AMD EPYC, Intel Xeon).", "r²SCAN+rVV10 force constants in VASP, 4 runs (101 to 104 atoms): 544 to 842 s each on 16 vCPUs (AMD EPYC).", "r²SCAN+rVV10 elastic constants in VASP, 6 runs (99 to 104 atoms): 649 to 1,099 s each on 16 vCPUs (AMD EPYC).", "HSE06 levels in VASP, 4 runs (101 to 104 atoms): 145 to 212 s each on 16 vCPUs (AMD EPYC).", "r²SCAN optical spectrum in VASP, 4 runs (101 to 104 atoms): 595 to 949 s each on 16 vCPUs (AMD EPYC)."]}